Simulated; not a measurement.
{"formula": "Ba3Bi2WO9", "space_group": "P-3c1", "property": "relaxed structure and formation energy", "method": {"name": "r²SCAN", "program": "dft", "known_error": "On oxides and halides in our tests, it missed measured formation enthalpies by 0.07 eV per atom and volumes by 1% on average. Its competing phases and elements may have used any of our builds. Put on one zero, their energies agreed within 0.13 meV per atom in nine of ten, but about one magnetic run in fifty ended in another state."}, "notes": ["A learned potential took the relaxation's first steps, and DFT finished it. No distortion of lower symmetry was looked for, except any that an order of spins or orbitals brings, so the crystal may be unstable against one.", "The values with spin–orbit coupling rest on a further run, with no atom moved. All the others leave it out. In our tests on four compounds of Pb, formation energies lay 0.12 eV per atom below measured enthalpies on average without the coupling, and 0.03 below with it.", "The hull is built from a list of measured and predicted phases of these elements, in the same method. Most of those were relaxed by a learned potential and then loosely by DFT, which in a few left the potential's cell as it was.", "In our tests the cohesive energies of 22 transition metals missed by 0.4 eV per atom on average, and a compound carries its elements' errors in proportion.", "Without spin–orbit coupling, which lowers free atoms of Tl, Pb, Bi and Po, the cohesive energy is too high.", "A label such as Ba1 counts that element's sites, in the structure's order.", "The formation energy is relative to bcc Ba, rhombohedral Bi, bcc W and O₂ molecules.", "Our list of phases has no other structure of this formula, so none was compared.", "With spin–orbit coupling a gap in r²SCAN is usually too narrow, so it needn't be nearer the real one than the gap without."], "structure": {"cell": {"a": 6.215, "c": 14.686}, "sites": [["Ba", "2a", 0, 0, 0.25], ["Ba", "4d", "1/3", "2/3", 0.0828], ["Bi", "4d", "1/3", "2/3", 0.3339], ["W", "2b", 0, 0, 0], ["O", "6f", 0.4427, 0, 0.25], ["O", "12g", 0.0646, 0.28, 0.9244]], "relaxed_in": "r²SCAN", "before_relaxation": {"source": "a calculated one from the Open Quantum Materials Database", "space_group": "P-3c1", "cell": {"a": 6.213, "c": 14.705}, "sites": [["Ba", "2a", 0, 0, 0.25], ["Ba", "4d", "1/3", "2/3", 0.0848], ["Bi", "4d", "1/3", "2/3", 0.3353], ["W", "2b", 0, 0, 0], ["O", "6f", 0.4386, 0, 0.25], ["O", "12g", 0.0683, 0.2837, 0.9242]]}}, "values": {"formation_energy_eV_per_atom": -2.395, "energy_above_hull_meV_per_atom": 33, "cohesive_energy_eV_per_atom": 5.34, "band_gap_eV": 2.17, "gap_is_direct": true, "least_direct_gap_eV": 2.17, "density_g_per_cm3": 7.83, "volume_Å3_per_atom": 16.38, "magnetic_order": "none", "formation_energy_with_spin_orbit_eV_per_atom": -2.33, "band_gap_with_spin_orbit_eV": 1.41, "least_direct_gap_with_spin_orbit_eV": 1.41, "dimensions_of_bonding": 3, "is_polar": false, "nearest_neighbours_Å": {"W–O": 1.93, "Bi–O": 2.21, "Ba–O": 2.66}, "neighbours": {"Ba1": "12 O (3 at 2.75, 6 at 3.01 and 3 at 3.46 Å)", "Ba2": "9 O (3 at 2.66, 3 at 3.06 and 3 at 3.16 Å) [3 more O at 3.59 Å]", "Bi": "6 O (3 at 2.21 and 3 at 2.51 Å)", "W": "6 O at 1.93 Å [WO₆ octahedron]", "O1": "2 Bi at 2.21 Å (161° apart) and 4 Ba (1 at 2.75, 2 at 3.06 and 1 at 3.46 Å)", "O2": "1 W at 1.93 Å, 1 Bi at 2.51 Å and 3 Ba (1 at 2.66, 1 at 3.01 and 1 at 3.16 Å)"}, "shortest_distances_of_other_pairs_Å": {"Ba–Bi": 3.65, "Ba–W": 3.67}, "lowest_mixture_of_other_formulas": [{"formula": "Ba2WO5", "space_group": "Pnma", "share_of_atoms": 0.533, "formation_energy_eV_per_atom": -2.951, "structure_is_from": "the Materials Project"}, {"formula": "BaBi2O4", "space_group": "C2/m", "share_of_atoms": 0.467, "formation_energy_eV_per_atom": -1.831, "structure_is_by_analogy": true}], "energy_above_that_mixture_meV_per_atom": 33}, "notes_on_the_results": {"notes": ["Through its 12 O, Ba1 shares faces with 6 Ba, 6 Bi and 2 W, and corners with 12 Ba. Through its 9 O, Ba2 shares faces with 3 Ba and 2 Bi, edges with 3 Ba, 3 Bi and 3 W, and corners with 6 Ba. Through its 6 O, Bi shares faces with 5 Ba, edges with 3 Ba, and corners with 3 Bi (Bi–O–Bi 161°) and 3 W. Through its 6 O, W shares faces with 2 Ba, edges with 6 Ba, and corners with 6 Bi.", "No moments survive from a start with parallel spins.", "The band gap is direct, at Γ.", "Without spin–orbit coupling, a wide gap in r²SCAN of an oxide of Bi is typically within about 10% of the measured edge of absorption."]}, "run_times": {"relaxation_and_ground_state": ["The learned potential PET-MAD, first guess at the structure, which DFT may not use (30 atoms): 18 s on 4 vCPUs (AMD EPYC).", "r²SCAN single point (30 atoms, 36 k-points, spin-polarised): 12 s on 16 vCPUs (AMD EPYC).", "r²SCAN single point, 2 runs (30 atoms): 17 s (36 k-points) and 26 s (72 k-points) on 4 vCPUs (AMD EPYC).", "r²SCAN relaxation (30 atoms, 36 k-points, 6 steps): 14 s on 16 vCPUs (AMD EPYC).", "r²SCAN single point with band energies, 2 runs (30 atoms, 36 k-points): 11 s (bands at 14 k-points) and 12 s (bands at 33 k-points) on 16 vCPUs (AMD EPYC).", "r²SCAN+SOC single point with band energies, 2 runs (30 atoms, 36 k-points): 25 s (bands at 7 k-points) and 30 s (with a search for the band edges over many further k-points) on 16 vCPUs (AMD EPYC).", "Together these used 32 vCPU-minutes."]}}